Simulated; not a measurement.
{"formula": "LuNbO4", "space_group": "P2/c", "property": "quasiparticle band gap", "method": {"name": "G₀W₀ from r²SCAN with the DFT code's correction for the incomplete basis and the self-energy's off-diagonal terms, without phonons or spin–orbit coupling, but for the values that name the coupling", "program": "The DFT code, with the basis correction and the off-diagonal terms from", "known_error": "In our tests on 3 compounds of Lu, G₀W₀ from r²SCAN with the basis correction and the self-energy's diagonal alone was 0.5 eV (8%) wider than the one measured band gap, of 5.79 eV. It lay from 0 to 0.12 eV below the 2 measured optical gaps, which excitons can lower, and differed from them by 4% in the median. Spin–orbit coupling was included in 2 of those tests. This record also has the off-diagonal terms, which usually narrow the gaps of Lu's oxides. With them and with spin–orbit coupling, in one compound of Lu, G₀W₀ from r²SCAN was 0.1 eV (1%) wider than the one measured band gap, of 5.79 eV."}, "notes": ["For the gap with spin–orbit coupling, each band edge is moved as the coupling moves it in r²SCAN.", "r²SCAN puts lutetium's filled 4f level too high, so the change that the coupling makes there may be far too large.", "Excitons absorb light below this gap: by some tens of meV in a covalent semiconductor, by up to several tenths of an eV in an oxide, and by 1 to 4 eV where molecular ions or separate groups, such as NO₂⁻ or VO₄³⁻, hold them.", "Coordinates of k are in the reciprocal axes of the conventional cell."], "values": {"band_gap_eV": 5.35, "gap_type": "indirect", "valence_top_at": "Γ", "conduction_bottom_at": "near k = (0.34, 0.5, 0.29)", "least_direct_gap_eV": 5.58, "least_direct_gap_at": "Γ", "numerical_error_eV": 0.25, "quasiparticle_weight_at_valence_top": 0.77, "quasiparticle_weight_at_conduction_bottom": 0.8, "gap_between_the_same_states_in_r²SCAN_eV": 3.84, "gap_between_the_same_states_with_bare_exchange_eV": 14.9, "band_gap_with_spin_orbit_eV": 5.32, "least_direct_gap_with_spin_orbit_eV": 5.55}, "structure": {"cell": {"a": 5.051, "b": 5.358, "c": 5.246, "beta": 95.29}, "sites": [["Lu", "2e", 0, 0.2409, 0.25], ["Nb", "2f", 0.5, 0.7088, 0.25], ["O", "4g", 0.2503, 0.0744, 0.5891], ["O", "4g", 0.2605, 0.4403, 0.9799]], "relaxed_in": "r²SCAN", "starting_structure": "a calculated one from the Materials Project"}, "ground_state": {"method": "r²SCAN", "program": "dft", "energy_above_hull_meV_per_atom": 0, "band_gap_eV": 3.84, "magnetic_order": "none"}, "notes_on_the_results": {"notes": ["On 32 k-points, with the screening and the empty bands cut off at 100 eV, G₀W₀'s gap is an unconverged 5.24 eV between the two states that form the edges with the basis correction, but before the bands mix. Extrapolating the mesh, from 16 and 32 points, changes that by +0.01 eV. The DFT code's own correction for the incomplete basis, taken from two further runs on that finer mesh, one without it and one with it and with the program's own choice of bands and screening cutoff, changes it by +0.18 eV. The self-energy's off-diagonal terms, which let the bands mix, are from one more run on that mesh, and change the gap by −0.07 eV. An edge lies between the mesh's points, where the correction is interpolated. The numerical error is about ±0.25 eV, mostly from the basis. The basis's share of that error isn't measured for this crystal, but is taken as 40% of the correction, and at least 0.25 eV. That of the mixing isn't estimated, and is left out.", "Where r²SCAN mixes Lu's filled 4f levels into the valence top, the off-diagonal terms can undo part of that and raise the top, though no second code has checked by how much.", "The weights Z, the gaps between the same states and any remark on the bands' order are for the states before they mix.", "The compact f levels of Lu converge very slowly with the basis in GW, so where they form a band edge, the gap rests on the DFT code's correction for that basis, and may be off by a few tenths of an eV. Its accuracy isn't established for Lu, where the error may be larger.", "The quasiparticle equation is linearised, but for the off-diagonal terms' effect, which is the difference between its roots with and without them. The weights Z are from the runs without the basis correction.", "The DFT code gives the quasiparticle levels and their correction for the basis, and our own scripts extrapolate them in k-points and interpolate them onto a denser mesh of k-points."]}, "run_times": {"this_property": ["G₀W₀@r²SCAN quasiparticle energies with their ground state, 2 runs (12 atoms, 383 bands, 100 eV screening cutoff): 33 s (16 k-points) and 61 s (32 k-points) on 4 vCPUs (AMD EPYC).", "r²SCAN single point with band energies, 2 runs (12 atoms, 72 k-points): 7 s (bands at 2 k-points) and 8 s (bands at 10 k-points) on 4 vCPUs (AMD EPYC).", "G₀W₀@r²SCAN quasiparticle energies without the basis correction, with their ground state (12 atoms, 32 k-points, 383 bands, 100 eV screening cutoff): 75 s on 4 vCPUs (Intel Xeon).", "G₀W₀@r²SCAN quasiparticle energies with the basis correction, with their ground state (12 atoms, 32 k-points, 303 bands, 101 eV screening cutoff): 1.7 min on 4 vCPUs (Intel Xeon).", "G₀W₀@r²SCAN quasiparticle energies with the basis correction and off-diagonal terms, with their ground state (12 atoms, 32 k-points, 303 bands, 101 eV screening cutoff): 3.5 min on 4 vCPUs (Intel Xeon).", "r²SCAN+SOC single point with band energies (12 atoms, 72 k-points, with a search for the band edges over many further k-points): 14 s on 16 vCPUs (AMD EPYC).", "Together these used 37 vCPU-minutes."]}}